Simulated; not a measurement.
{"formula": "ZnBr2", "space_group": "I4_1/acd", "property": "point defect", "of": {"defect": "interstitial Cu"}, "method": {"name": "r²SCAN+rVV10 supercell at one k-point, searched from several starting structures in PBEsol, corrected for its size, and set against HSE06's band edges", "program": "VASP 6.6.1, with our DFT code for the band edges and the permittivity, and pydefect 0.10.1 for the correction", "known_error": "Twenty-nine levels of Ti to Cu, nearly all in tetrahedral semiconductors, were 0.2 eV from measured ones on average, but both in gaps of over 3.5 eV were 0.8 too high; formation energies were 0.5 eV off for Schottky and Frenkel pairs, nearly all in halides, and a like calculation of neutral oxygen vacancies was 0.8 eV off."}, "notes": ["Charges from +3 to −1 were calculated, in a supercell of 48 atoms whose images lie 11.2 Å apart. There, at one mean-value k-point, away from Γ, VASP relaxed 18 defect structures with PBEsol, and then, with r²SCAN+rVV10, the best at each charge that the defect held. A relaxation stops, often at its first step in the second functional, once it is predicted to gain under 4 meV more in the first or 8 meV in the second, and that gain is counted. One that runs out of steps may have up to 50 meV left. The size correction (after Kumagai and Oba) uses a static permittivity of 4.9 to 5.4 by axis.", "The remaining notes are on the crystal's structure and ground state.", "The gap of a halide in r²SCAN+rVV10 is typically 25 to 35% too narrow, by our tests."], "caution": "Some of these results are doubtful; see the notes after them.", "structure": {"origin_choice": 2, "cell": {"a": 11.204, "c": 21.837}, "sites": [["Zn", "32g", 0.1159, 0.1244, 0.3128], ["Br", "16d", 0, 0.25, 0.0042], ["Br", "16e", 0.2429, 0, 0.25], ["Br", "32g", 0.0082, -0.0015, 0.8755]], "relaxed_in": "r²SCAN+rVV10", "starting_structure": "a measured one from the Crystallography Open Database"}, "values": {"host_band_gap_eV": 4.51, "stable_charges": [1, -1], "transition_levels": [{"charges": "+1/-1", "above_valence_band_eV": 3.39, "below_conduction_band_eV": 1.13}], "formation_energy_with_fermi_level_at_valence_band_top_eV": {"+1": -1.1, "0": 2.67, "-1": 5.68}, "formation_energy_with_fermi_level_in_mid_gap_eV": 1.16, "growth_for_these_energies": {"favours_the_defect": "most", "chemical_potentials_from_elements_at_0_K_eV": {"Cu": 0.0}, "in_equilibrium_with": ["elemental Cu"]}, "capture_of_a_carrier": {"charge_before": -1, "captures": "hole", "zero_phonon_line_eV": 3.0, "relaxation_energy_eV": 0.86, "mean_phonon_energy_meV": null, "huang_rhys_factor": null, "classical_barrier_to_nonradiative_capture_eV": null, "emission_peak_if_radiative_eV": 2.14, "emission_width_at_300_K_eV": 0.51}}, "ground_state": {"method": "r²SCAN+rVV10", "program": "our DFT code", "energy_above_hull_meV_per_atom": 0, "magnetic_order": "none"}, "notes_on_the_results": {"notes": ["Aligned by the mean electrostatic potential, HSE06's valence-band top lies 0.48 eV below r²SCAN+rVV10's, and its conduction-band bottom 0.30 eV above r²SCAN+rVV10's, whose gap is 3.73 eV with the supercell's settings. Unless it is said below, a deep level stays put while those edges move, so its depth changes by that edge's shift.", "The level (+1/−1) takes more than one electron at once (negative U), and there the charge 0 lies 0.38 eV higher.", "At a charge of +1, it has 4 Br at 2.38 to 2.53 Å. At a charge of −1, it has 2 Zn at 2.36 Å and 3 Br at 2.39 to 2.61 Å, and one Zn atom has moved 2.1 Å off its site.", "At a charge of −1 the defect can capture a hole from the valence-band top, which frees 3.00 eV. The atoms then move, and give 0.86 eV to phonons, so the emission peaks at 2.14 eV. Of that relaxation, 0.15 eV is the correction for the cell's size, mostly for the ions' polarisation beyond it. The motion and its forces are only those within the cell. By the forces that set off that motion, the phonons' mean energy is 19 meV, and so the Huang–Rhys factor is 47. That makes the band 0.30 eV wide at half its height in the cold, and 0.51 eV at 300 K. The two states' parabolas cross 1.3 eV up, which is the classical barrier to capture without light. Any error in HSE06's gap passes into these energies. This capture is at the level (0/−1), 3.00 eV above the valence-band top and 1.51 eV below the conduction-band bottom. That isn't among the levels above, since the state at a charge of 0 misses being stable by 0.38 eV where it comes nearest. In that state, with one unpaired electron and 71% of the atoms' spin on one Cu, two Br and two Zn, it has 3 Br at 2.45 to 2.51 Å and 2 Zn at 2.49 Å. The atoms' path between the two charges isn't known, so the phonons' energy, the Huang–Rhys factor and the barrier can't be trusted. This isn't the light of a transition within Cu's own d or f shells, which wasn't calculated. The hole is taken from its band's edge, though by this method it first traps itself in this crystal, by 0.34 eV, which would lower the zero-phonon line by as much. In our tests in GaN, this method's emission peaks were 0.15 to 0.9 eV too low.", "Where Cu has a partly filled d or f shell, its levels are less sure, since r²SCAN misplaces such a shell. At a charge of −1, besides the usual starting structures, one of the structures began with this Cu in the void that it takes at a charge of +1, and one in another void that was used for the positive charges. In r²SCAN+rVV10 the best structure at −1 came from such a starting structure. Each new best structure was then relaxed at the charges beside its own too, and gave nothing clearly lower there. At −1, r²SCAN+rVV10 relaxed more than one structure, and the first was kept unless another lay over 0.05 eV lower, both with and without the size correction.", "These further numbers aren't settled. At a charge of 0 the search for a trapped electron found one that is bound by 1.17 eV, but only 22% of it lies on its leading atom. The distortion that traps the electron costs 1.68 eV, so that its light would peak at 1.67 eV.", "These numbers aren't settled, and are only for information. With the Fermi level at the valence-band top, the formation energy came out at −0.58 eV at a charge of +2.", "With the Fermi level at the valence-band top, the formation energy is 0.64 eV at a charge of +3. By these runs that charge is never stable, and in a larger cell the defect may not keep it.", "With the Fermi level less than 1.10 eV above the valence-band top its energy is below zero, so it would form until it had pushed the Fermi level back.", "Each charge's spin was chosen at a k-point that splits degenerate levels, and in PBEsol unless another came close there, so a higher one may be the true one. Only its likeliest places were calculated, so a lower one may have been missed. Only the nearest neighbours are listed, so longer bonds may be left out. HSE06 often makes so wide a gap too narrow, by a few tenths of an eV or, in the widest, by over 2 eV, so levels may lie further from one edge or both than is given, and one just inside the true gap may be missed. The edges' error also passes into the formation energies of charged states, and of those with a shallow or localised carrier.", "Another form of this crystal is 1 meV per atom lower, so this one may be unstable to a distortion that this supercell can't hold."]}, "run_times": {"this_property": ["Our DFT code, r²SCAN single point (48 atoms, 2×2×2 k-mesh): 24 s on 4 vCPUs (AMD EPYC).", "Our DFT code, r²SCAN single point (48 atoms, 32 k-points): 14 s on 16 vCPUs (AMD EPYC).", "Our DFT code, r²SCAN single point with band energies, 3 runs (48 atoms): from 7 s (2×2×2 k-mesh, bands at 3 k-points) to 24 s (2×2×2 k-mesh, bands at 20 k-points) on 16 vCPUs (AMD EPYC), summing to 40 s.", "Our DFT code, HSE06 single point (48 atoms, 9 k-points): 2.9 min on 32 vCPUs (Intel Xeon).", "Our DFT code, r²SCAN DFPT Γ-point phonons, permittivity and Born charges with their ground state (48 atoms, 2×2×2 k-mesh, further k-points of its own for the field's response): 82 s on 16 vCPUs (AMD EPYC).", "pydefect, finite-size charge corrections, 29 runs: 1 to 4 s each on 4 vCPUs, summing to 64 s.", "Its runs, timed or not, include those on the perfect crystal, and any on an element, but not those behind its hull of competing phases."]}}